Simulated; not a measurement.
{"formula": "CdSiP2", "space_group": "I-42d", "property": "the optical frequencies, with the atoms that move in each", "method": {"name": "lattice dynamics at Γ, starting from the crystal as relaxed in optB86b-vdW", "program": "VASP 6.6.1", "run_in": "optB86b-vdW", "as_run": ["VASP calculated the vibrations at Γ from displacements in optB86b-vdW, for the relaxed crystal."], "in_general": "The harmonic frequencies at the zone centre of the primitive cell are calculated in the ground state's own method and magnetic order, for a metal or an insulator. They leave out the longitudinal shift, anharmonicity and the rest of the zone, so they can't show that a crystal is stable. Against 15 or more crystals' measurements, r²SCAN's and HSE06's highest frequency was typically 2 or 3% off, more if soft. Our DFT code gives the force constants, or VASP the forces on displaced atoms, from which our own scripts take them. The scripts impose the crystal's symmetry and the acoustic sum rule, and find the modes."}, "notes": ["VASP calculated the vibrations at Γ from displacements in optB86b-vdW, for the relaxed crystal."], "structure": {"cell": {"a": 5.689, "c": 10.527}, "sites": [["Cd", "4a", 0, 0, 0], ["Si", "4b", 0, 0, 0.5], ["P", "8d", 0.294, 0.25, 0.125]], "relaxed_in": "optB86b-vdW", "starting_structure": "a calculated one from the Open Quantum Materials Database"}, "values": {"lowest_optical_vibration_at_Γ_in_cm⁻¹": 62, "highest_vibration_at_Γ_without_the_longitudinal_shift_in_cm⁻¹": 467}, "notes_on_the_results": {"notes": ["Optical vibrations at Γ in cm⁻¹, each with the element that has the largest share of its kinetic energy: 62 (×2, 81% Cd), 84 (92% Cd), 104 (36% Cd), 148 (×2, 34% P), 240 (×2, 48% P), 278 (×2, 85% P), 290 (100% P), 292 (85% P), 304 (59% P), 314 (100% P), 368 (100% P), 433 (65% Si), 436 (×2, 61% Si), 467 (×2, 53% Si), 467 (55% P). In a polar crystal these are the transverse frequencies.", "Each element's frequency in cm⁻¹, if one of its atoms moved in every primitive cell, all in step, with the other atoms held, as a root mean square over sites and directions: Cd 120, Si 361 and P 315. The root mean square of all the frequencies at Γ, with the three acoustic ones as zero, is 293 cm⁻¹."]}, "run_times": {"this_calculation": ["VASP, optB86b-vdW forces in one displaced cell for Γ phonons, 7 runs (8 atoms, 147 k-points): 97 s to 2.8 min each on 16 vCPUs (AMD EPYC), summing to 16 min."]}}